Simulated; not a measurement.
{"material": "amorphous Ga₂O₃", "defect": "Te in place of Ga", "method": "These results are calculated by density functional theory, in the hybrid HSE06 unless a key names another functional. The film is modelled by 6 periodic cells, with no surface, which were chosen from 8 for a low energy and a wide gap. First the learned potential PET-MAD-S 1.6 quenched them from the melt at about 50 K/ps, with springs to keep hot anions from pairing. r²SCAN then aged each by keeping whichever of over 100 local disturbances lowered it, and r²SCAN+rVV10 relaxed it to zero stress. Plain r²SCAN then relaxed its atoms once more. Each site is a random Ga atom of a cell. The film only relaxes about the defect, and isn't melted or annealed with it, so an impurity that was there during growth may be bonded otherwise. Our plane-wave PAW DFT code relaxed each charge at fixed volume and spin, first in r²SCAN (500 eV) from distorted starts and from the neighbouring charges' structures, and then in HSE06 (450 eV) from the best of those, at the k-point (¼, ¼, ¼), with Γ too for the band edges. Spin–orbit coupling and zero-point motion are left out. Charged cells have Kumagai and Oba's correction, and vertical levels that of Gake et al., both in our own code, with the film's dielectric constants from perturbation theory in r²SCAN, at Γ in one to three of its cells.", "known_error": "In our tests, mostly on vacancies, H and main-group guests in oxides and nitrides, a site's thermodynamic level in HSE06 moved by 0.05 eV in VASP at the same structures (root mean square), by 0.2 in a cell four times as large, and by 0.2 with 60% more starts, which moved a mean of six sites by 0.1. Most hardly moved, and a few by 1 eV or more. Those starts moved HSE06's vertical levels by 0.4 eV, and formation energies in both HSE06 and r²SCAN by 0.2, apart from two sites in Si₃N₄. Where we compared them, HSE06's gaps of such cells lay from about 1.5 eV under measured ones (SiO₂ and AlN) to about 1 over (Nb₂O₅), so whether a level near an edge is in a real film's gap isn't settled.", "check_against_measurements": "In HSE06, eleven vertical levels in amorphous oxides were 0.9 eV from measured absorption, photoemission and detrapping energies (root mean square), which misses our bar of 0.6, though an absorption also has the attraction that these leave out. The error in a change was 1.2 eV, against 2.1 for predicting none. HSE06's thermodynamic levels in two silicate glasses failed against redox potentials in melts: under 80% of pairs were in order, and changes were worse than predicting none. A melt compensates each charge and these cells don't, and the errors follow the defect's charge, by about 1 eV for each unit.", "definitions": "A level is the Fermi level at which two relaxed charges are equal in energy, whatever barrier lies between them. A vertical level keeps the atoms of its first charge, and has no attraction between electron and hole. Each method's edges are its own highest filled and lowest empty levels of the same cell with nothing added. They can be tail states, and they and the film's own traps can lie on the miscoordinated atoms that a fast quench leaves. U is the level at which a charge gains an electron less that at which it loses one. It is given only at sites where every carrier is on or beside the defect, and the spin on the Te changes in both steps with no bond between anions made or broken, so its mean needn't be the difference of the mean levels. A carrier counts as spread if under about half of it lies in a sphere of 15 atoms' volume. So small a cell can't hold a shallow, hydrogen-like state. A state with no unpaired electron is spin-restricted. Each method has its own state of each charge, which is the lowest that it found, except that one with a spread carrier has to be 0.7 eV lower to count, and one with a carrier trapped elsewhere 0.5 eV. Charges that weren't tried can be lower, as the film itself can trap further carriers. A bond is any contact within 0.45 Å of the covalent radii's sum that no third atom bridges at over 80°. Formation energies have the Fermi level at the method's own valence edge, and exchange atoms with trigonal Te and α-Ga. They leave out what the glass itself gained, where undoing the defect shows a gain. If the Te held all the change, its formal valence would be the charge plus 3. An atom's spin or share is that in its Voronoi cell.", "charges_tried": ["+3", "+2", "+1", "0"], "site": "5 of 6", "place_angstrom": [3.5, 2.39, 10.21], "bonds_of_the_Ga_that_was_there_in_r2scan": "O at 1.84, O at 1.92, O at 1.93, O at 1.94, O at 2.00 Å", "the_host_cells_atoms_by_number_of_bonds_in_r2scan": {"Ga": {"4": 17, "5": 22, "6": 3}, "O": {"2": 1, "3": 54, "4": 8}}, "structure_before_relaxing_made_from_the_r2scan_host": {"lattice_angstrom": [[10.882, 0.037, -0.084], [0.038, 10.499, -0.013], [-0.081, -0.012, 10.532]], "positions_angstrom": {"Ga1": [6.39, 2.27, 8.42], "Ga2": [7.03, 3.82, 4.78], "Ga3": [2.25, 4.35, 4.91], "Ga4": [0.13, 8.71, 8.74], "Ga5": [4.71, 9.32, 2.86], "Ga6": [4.74, 5.57, 3.38], "Ga7": [6.81, 8.85, 5.44], "Ga8": [7.49, 9.39, 2.06], "Ga9": [9.65, 9.71, 4.56], "Ga10": [5.75, 0.45, 0.28], "Ga11": [3.3, 2.16, 6.96], "Ga12": [8.71, 1.4, 6.09], "Ga13": [9.72, 4.22, 1.78], "Ga14": [6.18, 3.78, 1.15], "Ga15": [8.01, 6.52, 3.33], "Ga16": [10.08, 4.19, 5.67], "Ga17": [5.25, 7.58, 8.38], "Ga18": [0.63, 6.13, 3.08], "Ga19": [3.73, 9.44, 6.24], "Ga20": [4.33, 2.37, 3.46], "Ga21": [3.18, 7.29, 1.44], "Ga22": [5.77, 1.2, 5.47], "Ga23": [9.52, 2.74, 8.77], "Ga24": [3.07, 5.84, 9.56], "Ga25": [6.02, 7.25, 0.77], "Ga26": [4.87, 4.76, 6.8], "Ga27": [2.9, 10.19, 8.76], "Ga28": [0.58, 1.2, -0.06], "Ga29": [8.49, 0.08, 9.2], "Ga30": [8.65, 1.69, 1.49], "Ga31": [2.4, 0.4, 1.94], "Ga32": [0.32, 1.85, 3.88], "Ga33": [8.45, 7.88, 9.49], "Ga34": [7.88, 5.08, 9.71], "Ga35": [0.38, 5.89, -0.16], "Ga36": [10.35, 8.97, 1.28], "Ga37": [7.83, 6.4, 6.58], "Ga38": [0.29, 7.05, 6.09], "Ga39": [1.63, 9.01, 3.83], "Ga40": [1.24, 3.59, 8.26], "Ga41": [2.48, 4.13, 1.76], "O42": [3.3, 8.77, 4.62], "O43": [4.2, 0.75, 2.54], "O44": [6.68, 0.57, 9.2], "O45": [1.09, 10.23, 9.18], "O46": [3.31, 4.25, 0.1], "O47": [1.93, 6.86, 0.17], "O48": [5.47, 10.03, 6.07], "O49": [6.59, 7.87, 9.62], "O50": [7.78, 3.4, 8.97], "O51": [6.71, 4.86, 6.34], "O52": [6.95, 1.89, 6.66], "O53": [4.81, 3.92, 2.36], "O54": [4.06, 1.87, 5.28], "O55": [8.02, 7.46, 4.92], "O56": [10.19, 2.4, 2.28], "O57": [9.59, 5.05, 0.06], "O58": [0.23, 2.86, 9.76], "O59": [0.67, 10.34, 1.18], "O60": [6.36, 7.61, 6.83], "O61": [7.96, 3.42, 1.56], "O62": [9.43, 1.32, -0.16], "O63": [10.18, 0.94, 4.99], "O64": [4.86, 3.08, 7.71], "O65": [0.5, 3.53, 4.64], "O66": [2.97, 9.03, 2.12], "O67": [3.84, 8.72, 7.99], "O68": [7.64, 7.46, 1.82], "O69": [0.21, 8.63, 5.06], "O70": [11.5, 7.93, 2.47], "O71": [10.33, 7.66, 10.18], "O72": [4.34, 5.92, 8.11], "O73": [3.88, 0.43, 10.1], "O74": [8.68, 3.15, 5.12], "O75": [9.2, 9.07, 8.25], "O76": [1.01, 7.71, 7.57], "O77": [4.12, 4.98, 5.07], "O78": [0.69, 4.83, 1.65], "O79": [2.37, 3.75, 6.66], "O80": [9.24, 1.18, 7.84], "O81": [6.21, 2.33, 4.04], "O82": [9.22, -0.9, 2.78], "O83": [6.7, 5.23, 3.6], "O84": [2.81, 5.82, 2.65], "O85": [6.5, 5.37, 0.25], "O86": [10.45, 3.56, 7.34], "O87": [1.27, 6.02, 4.84], "O88": [5.7, 9.27, 1.15], "O89": [4.94, 7.18, 2.47], "O90": [2.6, 3.2, 3.38], "O91": [2.5, 2.25, 8.68], "O92": [1.51, 0.41, 3.61], "O93": [8.66, 9.34, 0.27], "O94": [6.35, 9.35, 3.68], "O95": [9.68, 5.94, 6.08], "O96": [2.8, 0.35, 7.02], "O97": [7.14, 0.73, 1.64], "O98": [4.34, 7.11, -0.1], "O99": [8.36, 6.29, 8.43], "O100": [9.62, 5.59, 3.08], "O101": [5.41, 2.44, 10.53], "O102": [2.17, 1.97, 0.94], "O103": [1.34, 5.28, 8.9], "O104": [8.18, 10.11, 5.59], "Te105": [3.5, 2.39, 10.21]}}, "gap_in_hse06_ev": 3.75, "gap_in_r2scan_ev": 2.52, "levels": [{"charges": "+3/+2", "above_valence_edge_in_hse06_ev": 2.62, "below_conduction_edge_in_hse06_ev": 1.13, "above_valence_edge_in_r2scan_ev": 1.69}, {"charges": "+2/+1", "above_valence_edge_in_hse06_ev": 1.5, "below_conduction_edge_in_hse06_ev": 2.26, "above_valence_edge_in_r2scan_ev": 0.66}, {"charges": "+1/0", "above_valence_edge_in_hse06_ev": 4.25, "below_conduction_edge_in_hse06_ev": -0.5, "above_valence_edge_in_r2scan_ev": 3.29, "notes_on_hse06": ["Here it lies above the conduction edge, so charge 0 is at best metastable."]}, {"charges": "+3/+1", "above_valence_edge_in_hse06_ev": 2.06, "below_conduction_edge_in_hse06_ev": 1.69, "above_valence_edge_in_r2scan_ev": 1.18}], "vertical_levels": [{"from_charge": "+2", "to_charge": "+3", "above_valence_edge_in_hse06_ev": 0.76, "below_conduction_edge_in_hse06_ev": 3.0}, {"from_charge": "+2", "to_charge": "+1", "above_valence_edge_in_hse06_ev": 3.21, "below_conduction_edge_in_hse06_ev": 0.54}, {"from_charge": "+1", "to_charge": "+2", "above_valence_edge_in_hse06_ev": 0.12, "below_conduction_edge_in_hse06_ev": 3.64}, {"from_charge": "0", "to_charge": "+1", "above_valence_edge_in_hse06_ev": 2.28, "below_conduction_edge_in_hse06_ev": 1.48}], "u_by_charge_in_hse06_ev": {"+2": -1.12, "+1": 2.75}, "states_in_hse06": [{"charge": "+3", "unpaired_electrons": 0, "lowest_of_the_charges_tried_at_fermi_levels": "below 2.06 eV", "formation_energy_in_r2scan_ev": 0.09, "correction_included_in_hse06_ev": 1.68, "bonds_of_the_added_Te": "O at 1.88, O at 1.89, O at 1.91, O at 1.95, O at 1.95, O at 1.98 Å", "unpaired_electrons_tried_in_either_method": [0], "starts": {"HSE06": 2, "r²SCAN": 19}, "largest_force_ev_per_angstrom": 0.036, "relaxed_positions_of_atoms_that_moved_over_0.15_angstrom": {"Ga1": [6.53, 2.12, 8.33], "Ga6": [4.53, 5.68, 3.3], "Ga10": [5.88, 0.47, 0.44], "Ga14": [6.37, 4.04, 1.63], "Ga17": [5.17, 7.65, 8.58], "Ga21": [3.15, 7.4, 1.31], "Ga22": [5.81, 1.11, 5.32], "Ga24": [3.01, 5.92, 9.4], "Ga26": [5.08, 5.78, 6.45], "Ga28": [0.41, 1.06, -0.24], "O46": [3.44, 4.28, -0.07], "O47": [1.95, 6.91, 0.03], "O53": [4.68, 4.02, 2.37], "O54": [4.18, 2.0, 5.35], "O55": [7.91, 7.37, 4.96], "O60": [6.08, 7.43, 6.76], "O64": [4.73, 2.62, 8.37], "O77": [4.06, 5.27, 5.02], "O80": [9.05, 1.22, 7.89], "O83": [6.76, 5.09, 3.41], "O84": [2.77, 5.9, 2.48], "O85": [6.54, 5.42, 0.39], "O91": [2.37, 2.18, 8.76], "O101": [5.36, 2.37, 10.97], "O102": [2.53, 2.19, 0.97], "Te105": [3.72, 2.44, 10.05]}}, {"charge": "+2", "unpaired_electrons": 1, "carriers": "on or beside the defect", "formation_energy_in_r2scan_ev": 1.79, "correction_included_in_hse06_ev": 0.86, "bonds_of_the_added_Te": "O at 1.92, O at 1.97, O at 2.06, O at 2.08, O at 2.08, O at 2.10 Å", "atoms_with_most_spin": [{"atom": "Te105", "spin": 0.23}, {"atom": "O101", "spin": 0.2, "from_the_added_atom_angstrom": 2.1, "bonds": "Ga at 1.92, Ga at 1.94, Te at 2.08 Å"}, {"atom": "O46", "spin": 0.18, "from_the_added_atom_angstrom": 2.1, "bonds": "Ga at 1.89, Ga at 1.96, Te at 2.08 Å"}, {"atom": "O102", "spin": 0.11, "from_the_added_atom_angstrom": 2.1, "bonds": "Ga at 1.90, Ga at 2.07, Te at 2.10 Å"}], "other_minima": [{"uncorrected_energy_over_this_in_hse06_ev": 0.05, "unpaired_electrons": 1}], "unpaired_electrons_tried_in_either_method": [1], "starts": {"HSE06": 2, "r²SCAN": 15}, "largest_force_ev_per_angstrom": 0.035, "relaxed_positions_of_atoms_that_moved_over_0.15_angstrom": {"Ga1": [6.52, 2.14, 8.35], "Ga10": [5.95, 0.44, 0.37], "Ga14": [6.3, 3.85, 1.36], "Ga17": [5.15, 7.63, 8.56], "Ga24": [2.97, 5.94, 9.42], "Ga26": [5.07, 5.74, 6.45], "O46": [3.23, 4.36, 0.02], "O60": [6.06, 7.42, 6.74], "O64": [4.73, 2.6, 8.27], "O77": [4.09, 5.24, 5.0], "O91": [2.34, 2.18, 8.69], "O97": [7.28, 0.68, 1.73], "O101": [5.6, 2.35, 10.85], "Te105": [3.69, 2.41, 10.03]}}, {"charge": "+1", "unpaired_electrons": 0, "carriers": "on or beside the defect", "lowest_of_the_charges_tried_at_fermi_levels": "above 2.06 eV", "formation_energy_in_r2scan_ev": 2.44, "correction_included_in_hse06_ev": 0.23, "bonds_of_the_added_Te": "O at 1.93, O at 1.95, O at 2.02, O at 2.20, O at 2.25 Å", "other_minima": [{"uncorrected_energy_over_this_in_hse06_ev": 0.13, "unpaired_electrons": 0}, {"uncorrected_energy_over_this_in_hse06_ev": 0.32, "unpaired_electrons": 0}], "unpaired_electrons_tried_in_either_method": [0, 2], "starts": {"HSE06": 3, "r²SCAN": 34}, "largest_force_ev_per_angstrom": 0.011, "relaxed_positions_of_atoms_that_moved_over_0.15_angstrom": {"Ga1": [6.49, 2.2, 8.07], "Ga2": [6.99, 3.66, 4.85], "Ga3": [2.13, 4.35, 5.04], "Ga4": [-0.13, 8.63, 8.63], "Ga5": [4.76, 9.03, 3.15], "Ga6": [4.49, 5.72, 3.55], "Ga7": [6.84, 8.9, 5.65], "Ga8": [7.72, 9.28, 1.85], "Ga10": [5.84, 0.8, 1.72], "Ga12": [8.75, 1.34, 5.96], "Ga13": [9.89, 4.27, 1.72], "Ga14": [6.38, 3.97, 1.79], "Ga19": [3.83, 9.45, 6.4], "Ga20": [4.17, 2.5, 3.57], "Ga21": [2.84, 7.46, 1.4], "Ga22": [5.73, 0.91, 5.19], "Ga25": [5.98, 7.09, 0.94], "Ga27": [2.71, 10.04, 8.85], "Ga28": [0.31, 0.98, -0.31], "Ga29": [8.25, 0.11, 9.11], "Ga30": [8.83, 1.76, 1.5], "Ga31": [2.54, 0.4, 1.71], "Ga32": [0.45, 1.9, 3.81], "Ga33": [8.3, 7.85, 9.54], "Ga34": [7.82, 4.98, 9.8], "Ga36": [10.5, 8.89, 1.2], "Ga39": [1.77, 9.14, 3.84], "Ga41": [2.62, 4.19, 1.78], "O42": [3.38, 8.81, 4.75], "O43": [4.21, 0.87, 2.63], "O44": [6.55, 0.73, 9.09], "O45": [0.84, 10.13, 8.98], "O46": [3.45, 4.33, 0.05], "O47": [1.87, 7.08, -0.09], "O48": [5.54, 10.07, 6.51], "O49": [6.46, 7.87, 9.81], "O50": [7.72, 3.42, 8.84], "O52": [6.92, 1.89, 6.28], "O53": [4.6, 4.15, 2.52], "O54": [4.03, 1.72, 5.28], "O55": [7.78, 7.39, 4.9], "O56": [10.44, 2.46, 2.16], "O57": [9.65, 4.97, -0.05], "O58": [0.21, 2.69, 9.7], "O61": [8.18, 3.47, 1.55], "O62": [9.3, 1.29, -0.24], "O63": [10.19, 0.93, 4.77], "O66": [3.1, 9.08, 2.24], "O67": [3.73, 8.62, 8.13], "O70": [11.77, 7.95, 2.33], "O73": [3.28, 0.26, 10.43], "O75": [8.95, 9.04, 8.24], "O76": [0.8, 7.57, 7.58], "O77": [4.0, 5.07, 5.21], "O78": [0.82, 4.95, 1.55], "O81": [6.06, 2.37, 3.89], "O82": [9.37, -1.33, 2.73], "O83": [6.87, 4.97, 3.46], "O84": [2.78, 6.01, 2.63], "O85": [6.52, 5.29, 0.45], "O88": [5.85, 9.44, 1.53], "O89": [5.21, 7.22, 2.87], "O90": [2.47, 3.31, 3.48], "O92": [1.61, 0.47, 3.44], "O94": [6.1, 9.82, 4.12], "O96": [2.8, 0.31, 7.16], "O97": [7.63, 0.66, 2.23], "O98": [4.27, 7.04, 0.26], "O99": [8.19, 6.26, 8.51], "O100": [9.73, 5.68, 2.99], "O101": [5.65, 2.41, 11.46], "O102": [2.56, 2.3, 1.07], "O104": [8.34, 10.0, 5.59], "Te105": [3.79, 2.38, 10.18]}}, {"charge": "0", "unpaired_electrons": 1, "carriers": "on or beside the defect", "formation_energy_in_r2scan_ev": 5.74, "bonds_of_the_added_Te": "O at 1.92, O at 2.08, O at 2.13, O at 2.39 Å", "atoms_with_most_spin": [{"atom": "Te105", "spin": 0.53}, {"atom": "O102", "spin": 0.13, "from_the_added_atom_angstrom": 2.4, "bonds": "Ga at 1.95, Ga at 1.97, Ga at 2.02, Te at 2.39 Å"}], "other_minima": [{"uncorrected_energy_over_this_in_hse06_ev": 0.14, "unpaired_electrons": 1}], "unpaired_electrons_tried_in_either_method": [1], "starts": {"HSE06": 2, "r²SCAN": 44}, "largest_force_ev_per_angstrom": 0.039, "relaxed_positions_of_atoms_that_moved_over_0.15_angstrom": {"Ga1": [6.49, 2.19, 8.09], "Ga2": [7.01, 3.66, 4.85], "Ga3": [2.13, 4.34, 5.03], "Ga4": [-0.07, 8.66, 8.6], "Ga5": [4.77, 8.94, 3.16], "Ga6": [4.52, 5.63, 3.49], "Ga7": [6.82, 8.92, 5.66], "Ga8": [7.78, 9.25, 1.82], "Ga9": [9.7, 9.66, 4.39], "Ga10": [5.92, 0.77, 1.94], "Ga12": [8.75, 1.33, 5.93], "Ga13": [9.92, 4.31, 1.76], "Ga14": [6.42, 3.99, 1.79], "Ga19": [3.81, 9.46, 6.42], "Ga20": [4.17, 2.53, 3.59], "Ga21": [2.86, 7.45, 1.41], "Ga22": [5.72, 0.93, 5.24], "Ga25": [6.0, 7.06, 0.91], "Ga27": [2.64, 10.07, 8.87], "Ga28": [0.31, 1.6, 0.51], "Ga29": [8.37, 0.14, 9.12], "Ga30": [8.32, 1.89, 1.32], "Ga31": [2.55, 0.39, 1.69], "Ga32": [0.42, 1.87, 3.75], "Ga36": [10.55, 8.92, 1.16], "Ga39": [1.77, 9.14, 3.86], "O42": [3.37, 8.79, 4.77], "O43": [4.2, 1.02, 2.52], "O44": [6.65, 0.68, 9.04], "O45": [0.87, 10.07, 9.04], "O47": [1.88, 7.05, -0.06], "O48": [5.53, 10.07, 6.54], "O49": [6.49, 7.85, 9.8], "O50": [7.76, 3.42, 8.8], "O52": [6.93, 1.89, 6.28], "O53": [4.66, 4.07, 2.43], "O54": [4.02, 1.71, 5.27], "O55": [7.77, 7.42, 4.89], "O56": [10.46, 2.42, 2.04], "O61": [8.25, 3.6, 1.91], "O62": [9.26, 1.45, -0.19], "O63": [10.17, 0.91, 4.72], "O66": [3.15, 9.09, 2.23], "O67": [3.72, 8.64, 8.13], "O70": [11.85, 7.96, 2.34], "O73": [3.37, 0.27, 10.41], "O75": [8.99, 9.04, 8.21], "O76": [0.73, 7.47, 7.58], "O77": [4.02, 5.02, 5.18], "O78": [0.81, 4.96, 1.55], "O79": [2.31, 3.6, 6.7], "O81": [6.07, 2.36, 3.91], "O82": [9.41, -1.48, 2.71], "O83": [6.79, 5.04, 3.52], "O85": [6.54, 5.25, 0.4], "O88": [5.89, 9.43, 1.58], "O89": [5.21, 7.17, 2.84], "O90": [2.51, 3.35, 3.47], "O91": [2.59, 2.28, 8.8], "O92": [1.64, 0.47, 3.47], "O94": [6.02, 9.85, 4.15], "O95": [9.56, 5.94, 5.95], "O97": [7.74, 0.57, 2.41], "O98": [4.29, 7.05, 0.24], "O100": [9.76, 5.74, 3.02], "O101": [6.31, 2.25, 11.48], "O102": [2.09, 2.2, 1.11], "O104": [8.33, 10.0, 5.55], "Te105": [3.91, 2.27, 10.2]}}]}